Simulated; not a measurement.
{"formula": "HfMo4", "space_group": "C2/m", "property": "relaxed structure and formation energy", "method": {"name": "r²SCAN", "program": "dft", "known_error": "On alloys and other crystals with few anions or none in our tests, it missed measured formation enthalpies by 0.05 eV per atom and volumes by 1.5% on average. Its competing phases and elements may have used any of our builds. Put on one zero, their energies agreed within 0.13 meV per atom in nine of ten, but about one magnetic run in fifty ended in another state."}, "notes": ["A learned potential took the relaxation's first steps, and DFT finished it. No distortion of lower symmetry was looked for, except any that an order of spins or orbitals brings, so the crystal may be unstable against one.", "The values with spin–orbit coupling rest on a further run, with no atom moved. All the others leave it out.", "The hull is built from a list of measured and predicted phases of these elements, in the same method. Most of those were relaxed by a learned potential and then loosely by DFT, which in a few left the potential's cell as it was.", "In our tests the cohesive energies of 22 transition metals missed by 0.4 eV per atom on average, and a compound carries its elements' errors in proportion.", "The states at the Fermi level are averaged over about 0.1 eV.", "A label such as Mo1 counts that element's sites, in the structure's order.", "The formation energy is relative to hcp Hf and bcc Mo."], "values": {"formation_energy_eV_per_atom": -0.004, "energy_above_hull_meV_per_atom": 95, "cohesive_energy_eV_per_atom": 5.78, "band_gap_eV": 0.0, "states_at_fermi_level_per_eV_per_atom": 0.54, "unenhanced_sommerfeld_coefficient_mJ_per_K2_per_mol_of_atoms": 1.26, "density_g_per_cm3": 11.29, "volume_Å3_per_atom": 16.55, "magnetic_order": "none", "formation_energy_with_spin_orbit_eV_per_atom": -0.007, "band_gap_with_spin_orbit_eV": 0.0, "states_at_fermi_level_with_spin_orbit_per_eV_per_atom": 0.54, "dimensions_of_bonding": 3, "is_polar": false, "nearest_neighbours_Å": {"Mo–Mo": 2.67, "Hf–Mo": 2.79}, "neighbours": {"Hf": "12 Mo (6 at 2.79 to 2.81 and 6 at 3.21 to 3.23 Å) and 2 Hf at 2.86 Å", "Mo1": "12 Mo at 2.67 to 3.23 Å and 2 Hf at 2.79 and 3.23 Å", "Mo2": "9 Mo at 2.67 to 3.23 Å and 4 Hf (2 at 2.81 and 2 at 3.21 Å)"}, "lowest_mixture_of_other_formulas": [{"formula": "HfMo2", "space_group": "Fd-3m", "share_of_atoms": 0.6, "formation_energy_eV_per_atom": -0.166, "structure_is_from": "the Materials Project"}, {"formula": "Mo", "share_of_atoms": 0.4}], "energy_above_that_mixture_meV_per_atom": 95}, "structure": {"cell": {"a": 13.088, "b": 4.462, "c": 2.861, "beta": 97.99}, "sites": [["Hf", "2a", 0, 0, 0], ["Mo", "4i", 0.2019, 0, 0.7894], ["Mo", "4i", 0.3942, 0, 0.5809]], "relaxed_in": "r²SCAN", "before_relaxation": {"source": "a calculated one from the Alexandria database", "space_group": "C2/m", "cell": {"a": 13.139, "b": 4.474, "c": 2.877, "beta": 98.14}, "sites": [["Hf", "2a", 0, 0, 0], ["Mo", "4i", 0.2016, 0, 0.7899], ["Mo", "4i", 0.3943, 0, 0.582]]}}, "notes_on_the_results": {"notes": ["Another structure of this formula, one from the Materials Project in space group Fmmm, lies 56 meV per atom above the crystal.", "No lower state came from starting with parallel or opposed spins."]}, "run_times": {"relaxation_and_ground_state": ["The learned potential PET-MAD, first guess at the structure, which DFT may not use (5 atoms): 11 s on 4 vCPUs (AMD EPYC).", "r²SCAN single point, 9 runs (5 atoms): from 8 s (112 k-points, spin-polarised) to 25 s (1,008 k-points) on 4 vCPUs (Intel Xeon), summing to 1.9 min.", "r²SCAN single point, 4 runs (10 atoms, spin-polarised, light settings): from 9 s (240 k-points) to 19 s (216 k-points) on 16 vCPUs, summing to 51 s.", "r²SCAN relaxation, 2 runs (5 atoms): 9 s (486 k-points, 6 steps) and 25 s (1,008 k-points, 5 steps) on 16 vCPUs (Intel Xeon).", "r²SCAN single point with band energies (5 atoms, 504 k-points, bands at 671 k-points): 8 s on 16 vCPUs (AMD EPYC).", "r²SCAN single point with density of states (5 atoms, 270 k-points, 2,160-point k-mesh for the density of states): 7 s on 16 vCPUs (Intel Xeon).", "r²SCAN+SOC single point with density of states (5 atoms, 270 k-points, 2,160-point k-mesh for the density of states): 30 s on 16 vCPUs (Intel Xeon).", "Together these used 43 vCPU-minutes."]}}